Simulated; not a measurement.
{"formula": "HfZr3", "space_group": "Imm2", "property": "relaxed structure and formation energy", "method": {"name": "r²SCAN", "program": "dft", "known_error": "On alloys and other crystals with few anions or none in our tests, it missed measured formation enthalpies by 0.05 eV per atom and volumes by 1.5% on average. Its competing phases and elements may have used any of our builds. Put on one zero, their energies agreed within 0.13 meV per atom in nine of ten, but about one magnetic run in fifty ended in another state."}, "notes": ["A learned potential took the relaxation's first steps, and DFT finished it. No distortion of lower symmetry was looked for, except any that an order of spins or orbitals brings, so the crystal may be unstable against one.", "The values with spin–orbit coupling rest on a further run, with no atom moved. All the others leave it out.", "The hull is built from a list of measured and predicted phases of these elements, in the same method. Most of those were relaxed by a learned potential and then loosely by DFT, which in a few left the potential's cell as it was.", "In our tests the cohesive energies of 22 transition metals missed by 0.4 eV per atom on average, and a compound carries its elements' errors in proportion.", "The states at the Fermi level are averaged over about 0.1 eV.", "A label such as Zr1 counts that element's sites, in the structure's order.", "The formation energy is relative to hcp Hf and ω-Zr (lower in r²SCAN than its usual form)."], "values": {"formation_energy_eV_per_atom": 0.013, "energy_above_hull_meV_per_atom": 35, "cohesive_energy_eV_per_atom": 5.85, "band_gap_eV": 0.0, "states_at_fermi_level_per_eV_per_atom": 0.73, "unenhanced_sommerfeld_coefficient_mJ_per_K2_per_mol_of_atoms": 1.71, "density_g_per_cm3": 8.09, "volume_Å3_per_atom": 23.21, "magnetic_order": "none", "formation_energy_with_spin_orbit_eV_per_atom": 0.011, "band_gap_with_spin_orbit_eV": 0.0, "states_at_fermi_level_with_spin_orbit_per_eV_per_atom": 0.74, "dimensions_of_bonding": 3, "is_polar": true, "nearest_neighbours_Å": {"Hf–Zr": 3.16, "Zr–Zr": 3.16}, "neighbours": {"Hf": "10 Zr at 3.16 to 3.25 Å and 2 Hf at 3.23 Å [anticuboctahedron]", "Zr1": "8 Zr (2 at 3.16, 4 at 3.18 and 2 at 3.23 Å) and 4 Hf (2 at 3.22 and 2 at 3.25 Å) [anticuboctahedron]", "Zr2": "9 Zr at 3.16 to 3.24 Å and 3 Hf (2 at 3.16 and 1 at 3.18 Å) [anticuboctahedron]"}, "lowest_mixture_of_other_formulas": [{"formula": "HfZr2", "space_group": "P6/mmm", "share_of_atoms": 0.75, "formation_energy_eV_per_atom": -0.03, "structure_is_from": "OQMD"}, {"formula": "Zr", "share_of_atoms": 0.25}], "energy_above_that_mixture_meV_per_atom": 35}, "structure": {"cell": {"a": 3.233, "b": 10.249, "c": 5.605}, "sites": [["Hf", "2a", 0, 0, 0], ["Zr", "2b", 0, 0.5, 0.0023], ["Zr", "4d", 0, 0.2513, 0.6684]], "relaxed_in": "r²SCAN", "before_relaxation": {"source": "a calculated one from the Alexandria database", "space_group": "Imm2", "cell": {"a": 3.227, "b": 10.289, "c": 5.579}, "sites": [["Hf", "2a", 0, 0, 0], ["Zr", "2b", 0, 0.5, 0.0017], ["Zr", "4d", 0, 0.2512, 0.6674]]}}, "notes_on_the_results": {"notes": ["Another structure of this formula, one from the Materials Project in space group P6_3/mmc, lies 2 meV per atom below the crystal, which counts as a tie, and has nearly the same volume.", "No lower state came from starting with parallel or opposed spins."]}, "run_times": {"relaxation_and_ground_state": ["The learned potential PET-MAD, first guess at the structure, which DFT may not use (4 atoms): 12 s on 4 vCPUs (AMD EPYC).", "r²SCAN single point, 10 runs: from 10 s (4 atoms, 432 k-points, light settings) to 35 s (8 atoms, 216 k-points, spin-polarised, light settings) on 4 vCPUs (Intel Xeon), summing to 3.4 min.", "r²SCAN relaxation (4 atoms, 432 k-points, 4 steps): 20 s on 4 vCPUs (Intel Xeon).", "r²SCAN relaxation (4 atoms, 2,304 k-points, 5 steps): 42 s on 16 vCPUs (Intel Xeon).", "r²SCAN single point with band energies (4 atoms, 480 k-points, bands at 372 k-points): 40 s on 4 vCPUs (Intel Xeon).", "r²SCAN single point with density of states (4 atoms, 1,800 k-points): 43 s on 4 vCPUs (Intel Xeon).", "r²SCAN+SOC single point with density of states (4 atoms, 1,800 k-points): 60 s on 16 vCPUs (Intel Xeon).", "Together these used 49 vCPU-minutes."]}}